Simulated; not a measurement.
{"formula": "Ti2Mn3Sb2", "space_group": "R3m", "property": "plasma frequency and Fermi velocity", "method": {"name": "r²SCAN", "program": "The DFT code and BoltzTraP2 26.3.1", "known_error": "In our tests on 28 metals, its plasma frequencies missed the measured ones by 13% in the median and were mostly too high, most of all in the magnets Fe and FeSn, at 1.7 and 2.6 times the measured."}, "notes": ["BoltzTraP2 interpolated the bands from 169 irreducible k-points. The sums over the Fermi surface are at 300 K, without spin–orbit coupling. The plasma frequency is Drude's, unscreened. All electrons are taken to have one mean free path λ, which isn't calculated. Correlations that make electrons heavier are left out.", "These are the figures of the magnetic order that is given, and can change much with that order.", "The remaining notes are on the crystal's structure and ground state.", "r²SCAN can give a metal moments that are too large, or that the real one lacks, and can choose the wrong order.", "r²SCAN's large moments on Mn made several metals' volumes over 5% too large in our tests."], "values": {"plasma_frequency_eV": 2.16, "rms_fermi_velocity_1e5_m_per_s": 2.32, "resistivity_times_mean_free_path_1e-16_ohm_m2": 29.2, "lowest_plasma_frequency_eV": 1.89, "highest_plasma_frequency_eV": 2.28, "resistivity_times_mean_free_path_along_best_axis_1e-16_ohm_m2": 25.0, "resistivity_times_mean_free_path_along_worst_axis_1e-16_ohm_m2": 44.0, "spin_polarisation_of_current_percent": -2}, "structure": {"cell": {"a": 4.455, "c": 21.492}, "sites": [["Ti", "3a", 0, 0, 0], ["Ti", "3a", 0, 0, 0.4951], ["Mn", "3a", 0, 0, 0.1266], ["Mn", "3a", 0, 0, 0.6197], ["Mn", "3a", 0, 0, 0.8741], ["Sb", "3a", 0, 0, 0.2552], ["Sb", "3a", 0, 0, 0.7448]], "relaxed_in": "r²SCAN", "starting_structure": "a calculated one from the Open Quantum Materials Database"}, "ground_state": {"method": "r²SCAN", "program": "dft", "energy_above_hull_meV_per_atom": 90, "magnetic_order": "ferrimagnetic"}, "notes_on_the_results": {"notes": ["The plasma frequency is 2.28 eV in the ab plane and 1.89 along c, with a root mean square of 2.16.", "The resistivity times λ is 25.0 × 10⁻¹⁶ Ω m² in the ab plane and 44.0 along c, with a harmonic mean of 29.2.", "The mean plasma frequency is 1.51 eV for the majority spin and 1.54 eV for the minority spin, which add in squares. In these sums the two spins have 0.07 and 0.51 states per eV and atom, with root-mean-square velocities of 4.63 and 1.77 × 10⁵ m/s. With one relaxation time, the current's spin polarisation is 2%, in favour of the minority spin."]}, "run_times": {"this_property": ["r²SCAN single point with band energies, 3 runs (7 atoms, 864 k-points, spin-polarised): from 27 s (bands at 88 k-points) to 52 s (bands at 320 k-points) on 16 vCPUs (Intel Xeon), summing to 1.9 min.", "BoltzTraP2, band interpolation and Boltzmann transport, 2 runs (7 atoms, 8 bands): 4 s (88 irreducible k-points) and 4 s (169 irreducible k-points) on 4 vCPUs (Intel Xeon).", "Together these used 31 vCPU-minutes."]}}